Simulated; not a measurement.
{"formula": "LaBiV2O8", "space_group": "I-4m2", "property": "phonon spectrum", "method": {"name": "harmonic phonons by finite displacements in r²SCAN", "program": "The DFT code for the forces and phonopy 4.13 for the dynamical matrices, with our own scripts for the force constants, their interpolation and the sums", "known_error": "In our tests of r²SCAN on insulators without moments, the highest optical frequency at Γ, without any longitudinal shift, was typically 1.3% from the measured one (91 crystals) and the entropy at 298 K 1.2% (62), with nine in ten within about 6 and 4%, but one soft polar mode was 30% too low. Those tests had phonopy's usual interpolation, and not this one, which hasn't been tested against measurement. It's least sure for the softest sound waves, which it can make too stiff or too soft, and so for the displacements, above all in layers, chains or molecules."}, "notes": ["The force constants are from frozen waves at 4 distinct wavevectors, on a superlattice that is at least 12 Å across.", "The LO–TO splitting is from Born charges and ε∞ found by perturbation theory with r²SCAN.", "The optical frequencies at Γ are without the shift of the longitudinal modes.", "The sums over the modes are given whether or not the crystal survives to each temperature, and leave out anharmonicity and thermal expansion.", "An instability between the calculated wavevectors could be missed, as could a weak one to a uniform strain.", "The Debye temperature is that of a Debye spectrum with the same mean frequency, and can lie far from the usual one, which rests on the sound waves.", "Wavevectors q are in the reciprocal axes of the conventional cell.", "The vibrations are calculated without spin–orbit coupling, which can shift them with such heavy atoms.", "The remaining notes are on the crystal's structure and ground state.", "With spin–orbit coupling a gap in r²SCAN is usually too narrow, so it needn't be nearer the real one than the gap without."], "values": {"has_imaginary_modes": false, "highest_frequency_cm-1": 937, "optical_frequencies_at_gamma_cm-1": [59, 59, 64, 76, 111, 111, 152, 152, 152, 155, 214, 214, 226, 226, 240, 260, 293, 293, 326, 362, 362, 363, 425, 435, 444, 751, 751, 780, 789, 789, 792, 860, 889], "highest_longitudinal_frequency_at_gamma_cm-1": 937, "frequencies_at_zone_boundary_cm-1": {"q = (1/2, 1/2, 0)": [27, 47, 77, 94, 98, 121, 134, 135, 138, 144, 145, 161, 169, 206, 229, 234, 236, 242, 286, 293, 309, 316, 335, 335, 400, 412, 422, 437, 760, 775, 787, 796, 843, 861, 875, 885], "q = (0, 0, 1)": [32, 32, 38, 38, 56, 94, 125, 125, 137, 146, 153, 153, 157, 217, 217, 233, 233, 239, 276, 289, 295, 295, 351, 351, 383, 397, 455, 456, 748, 748, 799, 799, 854, 855, 867, 882], "q = (1/2, 0, 1/2)": [48, 64, 74, 88, 88, 112, 121, 125, 133, 150, 166, 175, 202, 208, 213, 239, 251, 260, 274, 300, 309, 318, 338, 340, 360, 383, 424, 474, 758, 762, 774, 788, 814, 855, 882, 921]}, "dispersion_cm-1": {"(ζ, 0, 0)": {"ζ = 0": [0, 0, 0, 59, 64, 76, 94, 111, 123, 151, 152, 155, 190, 214, 214, 226, 240, 260, 261, 293, 293, 326, 362, 362, 363, 425, 435, 444, 751, 780, 784, 789, 792, 860, 889, 901], "ζ = 1/2*": [28, 46, 47, 71, 78, 112, 115, 123, 134, 148, 149, 157, 179, 214, 217, 226, 238, 247, 271, 295, 307, 312, 334, 358, 383, 414, 433, 449, 752, 775, 785, 796, 825, 857, 884, 890], "ζ = 1": [32, 32, 38, 38, 56, 94, 125, 125, 137, 146, 153, 153, 157, 217, 217, 233, 233, 239, 276, 289, 295, 295, 351, 351, 383, 397, 455, 456, 748, 748, 799, 799, 854, 855, 867, 882]}, "(ζ, ζ, 0)": {"ζ = 0": [0, 0, 0, 59, 64, 76, 94, 111, 123, 151, 152, 155, 190, 214, 214, 226, 240, 260, 261, 293, 293, 326, 362, 362, 363, 425, 435, 444, 751, 780, 784, 789, 792, 860, 889, 901], "ζ = 1/4*": [31, 40, 65, 68, 69, 98, 112, 117, 137, 143, 152, 159, 184, 218, 224, 225, 237, 250, 268, 301, 304, 316, 347, 352, 377, 425, 428, 440, 758, 778, 786, 794, 808, 859, 886, 895], "ζ = 1/2": [27, 47, 77, 94, 98, 121, 134, 135, 138, 144, 145, 161, 169, 206, 229, 234, 236, 242, 286, 293, 309, 316, 335, 335, 400, 412, 422, 437, 760, 775, 787, 796, 843, 861, 875, 885]}, "(0, 0, ζ)": {"ζ = 0": [0, 0, 0, 59, 59, 76, 98, 111, 111, 152, 152, 155, 203, 214, 214, 226, 226, 260, 293, 293, 310, 326, 362, 362, 363, 428, 435, 444, 751, 751, 789, 789, 792, 860, 889, 937], "ζ = 1/2*": [52, 52, 74, 74, 94, 94, 96, 108, 133, 133, 161, 170, 204, 209, 209, 249, 261, 261, 268, 305, 305, 308, 338, 338, 354, 383, 429, 488, 759, 759, 773, 791, 791, 865, 886, 928], "ζ = 1": [32, 32, 38, 38, 56, 94, 125, 125, 137, 146, 153, 153, 157, 217, 217, 233, 233, 239, 276, 289, 295, 295, 351, 351, 383, 397, 455, 456, 748, 748, 799, 799, 854, 855, 867, 882]}}, "density_of_states": {"bin_width_cm-1": 50, "percent_of_modes": [3, 10, 15, 7, 12, 8, 11, 5, 4, 2, 0, 0, 0, 0, 0, 11, 2, 7, 2]}, "mean_frequency_cm-1": 354, "mean_frequency_by_element_cm-1": {"La": 141, "Bi": 77, "V": 419, "O": 399}, "debye_temperature_of_the_mean_frequency_K": 679, "widest_gap_cm-1": 260, "branch_groups": [{"branches": 28, "range_cm-1": [0, 488], "kinetic_energy_percent": {"O": 65, "V": 14, "Bi": 11, "La": 11}}, {"branches": 8, "range_cm-1": [748, 937], "kinetic_energy_percent": {"O": 74, "V": 26}}], "zero_point_energy_meV_per_atom": 65.8, "vibrational_free_energy_meV_per_atom": {"50 K": 65, "100 K": 63, "200 K": 50, "298 K": 30, "600 K": -68, "1000 K": -253}, "vibrational_entropy_J_per_K_mol_atoms": {"50 K": 2.5, "100 K": 7.3, "200 K": 16.3, "298 K": 23.3, "600 K": 38.1, "1000 K": 50.2}, "isochoric_heat_capacity_J_per_K_mol_atoms": {"50 K": 4.5, "100 K": 9.9, "200 K": 15.9, "298 K": 19.1, "600 K": 22.9, "1000 K": 24.1}, "isochoric_specific_heat_at_298_K_J_per_g_K": 0.396, "mean_on_site_force_constant_N_per_m": {"La": 204, "Bi": 121, "V": 782, "O": 215}, "rms_displacement_along_one_axis_at_298_K_Å": {"La": 0.078, "Bi": 0.108, "V": 0.079, "O": 0.114}, "rms_displacement_along_one_axis_at_0_K_Å": {"La": 0.033, "Bi": 0.037, "V": 0.039, "O": 0.065}, "rms_displacement_by_axis_at_298_K_Å": {"La": {"c": 0.068, "perpendicular to c": 0.082}, "Bi": {"c": 0.088, "perpendicular to c": 0.116}, "V": {"c": 0.062, "perpendicular to c": 0.086}, "O": {"c": 0.1, "perpendicular to c": 0.121}}}, "structure": {"cell": {"a": 7.389, "c": 6.494}, "sites": [["La", "2a", 0, 0, 0], ["Bi", "2c", 0, 0.5, 0.25], ["V", "2b", 0, 0, 0.5], ["V", "2d", 0, 0.5, 0.75], ["O", "8i", 0.1804, 0, 0.6656], ["O", "8i", 0.323, 0, 0.0799]], "relaxed_in": "r²SCAN", "starting_structure": "a calculated one from the Materials Project"}, "ground_state": {"method": "r²SCAN", "program": "dft", "energy_above_hull_meV_per_atom": 7, "magnetic_order": "none"}, "notes_on_the_results": {"notes": ["For the interpolation, each force constant, apart from the dipoles' part, which is summed by Ewald's method, is shared among its pair's periodic images, with weights that fall as the seventh power of their distance, and the shares are then adjusted to meet Born and Huang's conditions of rotational invariance and zero stress. That leaves the modes at the superlattice's own wavevectors as they were calculated.", "The zone's boundary is listed only where a wave doubles the cell. The softest mode there has 88% of its kinetic energy on Bi, and moves the atoms mostly perpendicular to c. Bi moves furthest.", "The dispersion's lines are in the reciprocal axes of the conventional cell, and run from Γ up to the wave that doubles the primitive cell. A point with * is interpolated, which is least sure for the lowest branches, and can make a real mode imaginary, or an imaginary one real. At ζ = 0 the longitudinal modes have their shift for that direction.", "The remaining notes are on the crystal's structure and ground state.", "Without spin–orbit coupling, a wide gap in r²SCAN of an oxide of Bi is typically within about 10% of the measured edge of absorption."]}, "run_times": {"this_property": ["r²SCAN single point, 17 runs (12 atoms, 128 k-points): 15 to 32 s each on 4 vCPUs (AMD EPYC), summing to 8.1 min.", "r²SCAN single point, 38 runs (24 atoms, 64 k-points): 14 to 33 s each on 16 vCPUs (AMD EPYC), summing to 12 min.", "r²SCAN DFPT permittivity and Born charges with their ground state (12 atoms, 45 k-points, further k-points of its own for the field's response): 28 s on 4 vCPUs (AMD EPYC).", "phonopy, phonon spectrum and thermal properties from given force constants (12 atoms): 9 s on 4 vCPUs (Intel Xeon).", "phonopy, phonon spectrum and thermal properties from given force constants (12 atoms): 28 s on 1 vCPU (Intel Xeon).", "phonopy, phonon density of states from given force constants (12 atoms): 12 s on 1 vCPU (Intel Xeon).", "phonopy, phonon dispersion from given force constants (12 atoms): 1 s on 1 vCPU (Intel Xeon).", "Together these used 3.7 vCPU-hours."]}}